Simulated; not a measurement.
{"material": "amorphous SiO₂/largely crystalline HfO₂ with an oxide layer of 75% In and 25% Sr", "family": "dipole layers between amorphous silica and largely crystalline hafnia", "design": {"dopant": "In", "codopant": "Sr", "share": 25}, "added_cations_1e14_per_cm2": {"In": 5.44, "Sr": 1.81}, "method": "Learned potentials made this structure. NEP89 quenched the two films, and PET-MAD relaxed them, and then, with every mass set to 25 u, melted the middle of the stack at 5000 K, held it at 3200 K for 4.5 ps, cooled it to 1400 K in 9 ps and then to 100 K, and relaxed it. r²SCAN at 500 eV (PAW, Γ point, dipole correction) then relaxed it for up to 12 steps, towards 0.12 eV/Å. Atoms tagged 0 stayed where the potentials put them, and those tagged 2 moved as one body. The undoped stacks' and crystalline oxides' values were calculated beforehand in the DFT code, with the same PAW files. A threshold shift is the vacuum step of a blank, which is the same stack with a layer of HfO₂, less this stack's.", "check_against_measurements": "This method missed its check: for six elements, differences between mean shifts were 0.32 V off, where 0.25 was allowed and predicting no change gives 0.44. That supports a large change's direction, and not its size. The other quantities are unchecked. No measured shift was compared for In. Measured with Sr alone, in other stacks: the most negative of five caps of unknown dose (Kirsch et al., Applied Physics Letters, 2008), whose shifts were 0.25 to 0.6 V in size (Sivasubramani et al., VLSI Symposium 2007).", "limits": "There is no silicon channel, gate metal or fixed charge, and the layer was put at the interface by hand. The potentials have no explicit long-range electrostatics. PET-MAD's energies favour large dipoles more than r²SCAN's do, so it probably exaggerates differences between layers. The slab's free faces can set its gap. The melt's height is fixed by an assumed volume for each oxide, which the added thickness mostly repeats.", "note": "This is one small glass. Its step scatters from glass to glass by 0.6 to 1.2 V, depending on the layer, so only the mean of many is a prediction. A state's shares are as the DFT code divides it among the atoms, and another division would give other shares.", "zero_of_the_shifts": "The blank only adds HfO₂ to HfO₂, which should shift nothing, yet its vacuum step lies 0.26 ± 0.05 V from that of the stack with no layer, for an unknown cause. So the zero of these shifts is unsure by about that much, and those from the blank were mostly more negative than the measured ones.", "threshold_shift_of_all_cells_V": {"mean": -0.549, "standard_error": 0.076, "cells": 127, "mean_from_the_stack_with_no_layer": -0.278}, "r2SCAN": {"vacuum_step_hafnia_less_silica_eV": -1.202, "slab_gap_eV": 3.448, "highest_filled_state_shares": {"O": 0.95, "Si": 0.0, "Hf": 0.03, "In": 0.02, "Sr": 0.0}, "lowest_empty_state_shares": {"O": 0.57, "Si": 0.06, "Hf": 0.02, "In": 0.33, "Sr": 0.02}, "threshold_shift_V": 0.204, "largest_force_left_eV_per_angstrom": 0.079, "dopants": {"In": {"effective_coordination_number": 4.54, "oxygen_bond_angstrom": 2.107, "share_of_its_oxygens_on_Si": 0.58, "share_of_its_oxygens_on_Hf": 0.46}, "Sr": {"effective_coordination_number": 4.89, "oxygen_bond_angstrom": 2.57, "share_of_its_oxygens_on_Si": 0.5, "share_of_its_oxygens_on_Hf": 0.5}}, "Si_O_Si_bridges": 40, "oxygens_on_one_Si": 16, "O_O_bonds": 0}, "structure_from_the_learned_potentials": {"cell_angstrom": [10.5, 10.5, 29.0], "elements": "O O Si Si Si Si O Si O O O Si O O O O O O O O Si Si Si Si O O O O O O O Si O O O O O O Si O Si O O O Si Si Si Si O O Si Si Si O O O Si O O O O O O Si Si Si O O O O O O Hf O O O Hf O Hf O O Hf Hf O Hf O O O O Hf O Hf Hf O O O O O O O O O O O O O O O O Hf O O Hf Hf O Hf O O O O Hf Hf Hf O Hf Hf Hf Hf O O O O O O Hf O O O O Hf Hf O O Hf In O O O O In In O O O In In O O Sr In Sr O O", "tags": "0100001111100111010100100100001000100110110110111110111110110001001100001121112222212221222111221122212121111112122221121212122112112221121121211111111111111111111", "positions_angstrom": [[1.488, 1.186, 6.909], [3.592, 1.571, 9.627], [5.208, 3.607, 6.253], [2.001, 6.512, 8.474], [0.108, 1.765, 7.604], [2.524, 10.424, 6.683], [10.386, 9.403, 9.657], [4.076, 0.598, 16.7], [3.107, 3.397, 11.496], [4.888, 1.373, 11.917], [5.153, 6.631, 14.897], [10.142, 4.735, 7.904], [2.964, 9.984, 8.202], [8.428, 5.25, 11.843], [4.661, 9.785, 10.369], [9.095, 9.349, 13.274], [0.076, 7.246, 5.11], [6.974, 7.7, 13.106], [6.92, 10.474, 6.122], [4.381, 9.447, 13.021], [5.449, 0.636, 6.456], [6.545, 5.991, 6.395], [4.036, 4.783, 11.485], [3.738, 6.014, 6.118], [5.057, 3.62, 7.87], [6.77, 4.114, 9.963], [7.717, 6.801, 5.639], [5.443, 2.107, 5.776], [2.614, 6.814, 5.286], [1.752, 9.341, 5.752], [0.462, 5.889, 11.701], [5.653, 4.68, 8.933], [9.348, 0.839, 7.095], [1.266, 7.563, 7.478], [8.274, 8.443, 10.851], [9.539, 5.99, 7.083], [3.376, 6.123, 7.703], [2.093, 7.144, 9.956], [8.275, 4.302, 10.475], [9.103, 8.836, 6.225], [5.177, 10.258, 11.898], [0.074, 1.809, 9.246], [10.342, 3.314, 7.123], [8.829, 2.906, 11.024], [1.638, 1.707, 15.567], [9.23, 7.217, 6.039], [3.517, 1.852, 11.213], [7.816, 8.865, 12.36], [4.448, 5.123, 9.937], [9.172, 4.663, 9.199], [9.514, 1.578, 10.486], [4.172, 0.146, 9.081], [1.794, 6.806, 11.532], [8.36, 2.317, 15.261], [10.292, 3.865, 13.305], [1.538, 8.183, 12.355], [9.864, 5.327, 12.763], [7.96, 9.428, 8.319], [2.302, 0.938, 11.798], [8.37, 0.536, 10.124], [6.523, 4.466, 5.827], [3.907, 4.44, 5.69], [3.986, 0.092, 5.936], [8.771, 9.504, 9.714], [1.427, 7.761, 5.861], [8.323, 10.082, 6.893], [5.321, 4.529, 12.366], [3.076, 5.964, 12.054], [5.176, 6.732, 5.928], [1.083, 5.178, 8.514], [6.45, 5.825, 8.046], [5.37, 0.556, 8.075], [7.355, 1.086, 19.642], [0.429, 0.944, 14.695], [7.472, 4.18, 22.068], [6.858, 10.37, 14.951], [7.375, 7.55, 19.9], [0.39, 5.192, 17.965], [7.473, 7.961, 23.447], [0.478, 6.714, 21.865], [3.973, 4.186, 22.077], [5.724, 5.296, 22.351], [3.971, 7.964, 23.453], [8.836, 2.688, 19.472], [5.723, 0.052, 22.36], [0.473, 4.185, 22.077], [9.223, 1.415, 23.84], [5.557, 0.231, 20.282], [2.222, 1.42, 23.847], [3.973, 2.716, 23.471], [5.723, 1.417, 23.837], [0.366, 6.554, 19.469], [7.477, 4.348, 19.478], [2.436, 0.115, 20.354], [2.223, 9.112, 23.884], [2.223, 3.864, 23.89], [1.96, 2.616, 19.773], [2.569, 0.483, 16.13], [9.219, 3.86, 23.889], [0.476, 9.439, 22.067], [3.965, 1.467, 21.884], [2.779, 7.892, 19.332], [2.221, 6.67, 23.83], [3.961, 3.929, 18.855], [7.471, 1.462, 21.882], [6.108, 2.73, 19.861], [0.41, 0.5, 18.35], [5.886, 5.439, 20.289], [7.004, 4.036, 17.558], [7.001, 9.686, 16.832], [4.86, 9.669, 16.553], [3.961, 6.715, 21.867], [6.159, 6.015, 16.657], [0.475, 7.962, 23.452], [5.725, 9.108, 23.879], [2.223, 0.058, 22.365], [7.473, 9.435, 22.061], [9.398, 7.99, 19.946], [9.16, 5.374, 20.226], [3.971, 9.439, 22.067], [6.657, 2.665, 16.153], [0.473, 2.715, 23.472], [4.06, 2.173, 19.84], [9.224, 6.665, 23.819], [3.869, 9.468, 19.657], [9.223, 5.296, 22.351], [2.222, 5.302, 22.356], [4.042, 6.256, 19.564], [7.579, 9.4, 18.824], [5.726, 3.862, 23.89], [10.288, 1.019, 11.808], [0.34, 7.879, 17.845], [5.721, 6.668, 23.818], [0.475, 1.467, 21.884], [7.473, 2.713, 23.468], [2.136, 5.532, 20.147], [9.216, 0.249, 20.265], [9.222, 9.105, 23.877], [4.824, 1.886, 16.103], [9.763, 9.41, 18.445], [9.224, 0.052, 22.36], [7.068, 1.186, 17.627], [7.471, 6.709, 21.863], [0.159, 1.74, 19.794], [6.451, 5.718, 13.478], [9.072, 9.706, 16.497], [9.64, 6.188, 14.105], [7.438, 6.295, 18.41], [3.968, 0.738, 18.346], [1.019, 9.833, 11.297], [1.055, 2.312, 12.922], [6.984, 7.8, 16.291], [1.12, 2.75, 16.713], [4.511, 6.22, 17.661], [5.458, 8.626, 14.528], [8.867, 0.471, 14.615], [6.785, 4.575, 15.2], [6.771, 10.093, 12.119], [0.011, 8.194, 15.078], [2.02, 4.005, 18.19], [9.758, 4.244, 15.834], [5.372, 8.011, 19.824], [2.383, 2.575, 14.427]]}, "structure_after_r2SCAN": {"cell_angstrom": [10.5, 10.5, 29.0], "elements": "O O Si Si Si Si O Si O O O Si O O O O O O O O Si Si Si Si O O O O O O O Si O O O O O O Si O Si O O O Si Si Si Si O O Si Si Si O O O Si O O O O O O Si Si Si O O O O O O Hf O O O Hf O Hf O O Hf Hf O Hf O O O O Hf O Hf Hf O O O O O O O O O O O O O O O O Hf O O Hf Hf O Hf O O O O Hf Hf Hf O Hf Hf Hf Hf O O O O O O Hf O O O O Hf Hf O O Hf In O O O O In In O O O In In O O Sr In Sr O O", "tags": "0100001111100111010100100100001000100110110110111110111110110001001100001121112222212221222111221122212121111112122221121212122112112221121121211111111111111111111", "positions_angstrom": [[1.488, 1.186, 6.909], [3.608, 1.564, 9.644], [5.208, 3.607, 6.253], [2.001, 6.512, 8.474], [0.108, 1.765, 7.604], [2.524, 10.424, 6.683], [10.416, 9.386, 9.655], [4.063, 0.523, 16.536], [3.107, 3.344, 11.515], [4.91, 1.308, 11.929], [5.171, 6.455, 14.743], [10.142, 4.735, 7.904], [2.964, 9.984, 8.202], [8.434, 5.223, 11.809], [4.666, 9.758, 10.343], [9.151, 9.268, 13.146], [0.076, 7.246, 5.11], [7.01, 7.614, 13.014], [6.92, 10.474, 6.122], [4.399, 9.355, 12.972], [5.449, 0.636, 6.456], [6.545, 5.991, 6.395], [4.032, 4.734, 11.485], [3.738, 6.014, 6.118], [5.057, 3.62, 7.87], [6.768, 4.095, 9.946], [7.717, 6.801, 5.639], [5.443, 2.107, 5.776], [2.614, 6.814, 5.286], [1.752, 9.341, 5.752], [0.457, 5.885, 11.621], [5.653, 4.68, 8.933], [9.348, 0.839, 7.095], [1.266, 7.563, 7.478], [8.285, 8.362, 10.77], [9.539, 5.99, 7.083], [3.376, 6.123, 7.703], [2.125, 7.144, 9.949], [8.27, 4.268, 10.448], [9.103, 8.836, 6.225], [5.196, 10.191, 11.871], [0.073, 1.805, 9.239], [10.342, 3.314, 7.123], [8.801, 2.869, 10.995], [1.602, 1.618, 15.5], [9.23, 7.217, 6.039], [3.537, 1.798, 11.237], [7.843, 8.786, 12.28], [4.44, 5.098, 9.939], [9.169, 4.65, 9.188], [9.519, 1.553, 10.473], [4.172, 0.146, 9.081], [1.809, 6.782, 11.51], [8.397, 2.197, 15.184], [10.315, 3.853, 13.216], [1.553, 8.137, 12.364], [9.888, 5.318, 12.703], [7.96, 9.428, 8.319], [2.327, 0.872, 11.808], [8.394, 0.486, 10.138], [6.523, 4.466, 5.827], [3.907, 4.44, 5.69], [3.986, 0.092, 5.936], [8.801, 9.468, 9.693], [1.427, 7.761, 5.861], [8.323, 10.082, 6.893], [5.321, 4.457, 12.343], [3.062, 5.91, 12.047], [5.176, 6.732, 5.928], [1.083, 5.178, 8.514], [6.45, 5.825, 8.046], [5.37, 0.556, 8.075], [7.3, 0.952, 19.491], [0.438, 0.867, 14.581], [7.416, 4.024, 21.892], [6.863, 10.29, 14.819], [7.302, 7.405, 19.738], [0.311, 5.054, 17.82], [7.417, 7.805, 23.271], [0.422, 6.558, 21.689], [3.917, 4.03, 21.901], [5.667, 5.141, 22.175], [3.915, 7.808, 23.276], [8.778, 2.544, 19.29], [5.667, -0.103, 22.183], [0.417, 4.029, 21.901], [9.166, 1.259, 23.664], [5.508, 0.095, 20.106], [2.166, 1.264, 23.671], [3.916, 2.56, 23.295], [5.667, 1.261, 23.661], [0.272, 6.403, 19.321], [7.414, 4.195, 19.317], [2.399, -0.037, 20.172], [2.167, 8.956, 23.708], [2.167, 3.709, 23.714], [1.908, 2.493, 19.646], [2.553, 0.374, 15.984], [9.163, 3.704, 23.713], [0.42, 9.283, 21.891], [3.909, 1.311, 21.708], [2.768, 7.77, 19.108], [2.165, 6.514, 23.654], [3.91, 3.85, 18.755], [7.415, 1.306, 21.706], [6.061, 2.604, 19.736], [0.398, 0.322, 18.215], [5.853, 5.333, 20.113], [6.842, 3.897, 17.425], [6.983, 9.597, 16.691], [4.837, 9.58, 16.452], [3.905, 6.559, 21.69], [6.136, 5.875, 16.521], [0.419, 7.806, 23.276], [5.669, 8.952, 23.703], [2.167, -0.098, 22.189], [7.417, 9.279, 21.885], [9.323, 7.849, 19.809], [9.102, 5.222, 20.063], [3.915, 9.283, 21.891], [6.653, 2.537, 15.983], [0.416, 2.559, 23.296], [4.008, 2.073, 19.707], [9.168, 6.509, 23.643], [3.831, 9.355, 19.43], [9.167, 5.14, 22.175], [2.166, 5.146, 22.18], [3.995, 6.134, 19.384], [7.521, 9.281, 18.674], [5.67, 3.706, 23.714], [10.307, 1.025, 11.79], [0.279, 7.739, 17.703], [5.665, 6.512, 23.642], [0.418, 1.311, 21.708], [7.417, 2.557, 23.292], [2.064, 5.414, 19.971], [9.171, 0.112, 20.091], [9.165, 8.95, 23.701], [4.817, 1.77, 15.871], [9.712, 9.271, 18.318], [9.168, -0.104, 22.184], [7.007, 1.088, 17.476], [7.415, 6.553, 21.687], [0.117, 1.598, 19.613], [6.574, 5.61, 13.367], [9.057, 9.585, 16.368], [9.655, 6.17, 14.041], [7.425, 6.166, 18.232], [3.933, 0.715, 18.171], [0.984, 9.8, 11.353], [1.094, 2.311, 12.871], [6.9, 7.707, 16.158], [1.043, 2.59, 16.684], [4.471, 6.086, 17.481], [5.481, 8.47, 14.438], [8.892, 0.361, 14.502], [6.945, 4.482, 15.075], [6.79, 10.008, 12.054], [0.15, 8.104, 15.053], [1.968, 3.904, 18.079], [9.719, 4.171, 15.722], [5.318, 7.886, 19.662], [2.346, 2.58, 14.432]]}, "run_times": ["melt and quench of 2 cells with the learned potential PET-MAD, 64 runs (163 atoms): 2,027 to 4,912 s each on 4 vCPUs (AMD EPYC, Intel Xeon).", "r²SCAN relaxation, 127 runs (163 atoms): 136 to 1,043 s each on 16 vCPUs (AMD EPYC, Intel Xeon).", "HSE06 single point, 4 runs (163 atoms): 420 to 833 s each on 16 vCPUs (AMD EPYC, Intel Xeon)."]}